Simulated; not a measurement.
{"film": "amorphous In–Ga–Zn oxide (In:Ga:Zn = 2:1:1)", "defect": "an oxygen vacancy", "method": "Plane-wave PAW DFT in VASP 6.6.1, with the potentials In_d, Ga_d_GW, Zn, O and H, at 450 eV, in a periodic amorphous cell of about 72 metal atoms, made self-consistent at the one k-point (¼, ¼, ¼). Each run begins with a rough one in PBEsol, which in a charged cell gives a BRMIX warning, as it starts from neutral atoms. Every run is a single point at a structure that r²SCAN relaxed in our DFT code, in a cell that a learned potential had quenched. A defect's structure is a minimum from a search about one site. It needn't be the lowest there, nor its charge the stable one. The cell has one defect for about 100 O, and a uniform background cancels any charge. Its O are matched to the perfect film's by the least movement, which also names any vacant site, and a distance from the defect is from the nearest of that site and its H. r²SCAN and LAK are meta-GGAs, and HSE06 is a screened hybrid. A quadrupole coupling, as NMR sees it, is C_Q = eQV_zz/h, where V_zz is the largest principal value in size of the electric field gradient at the nucleus, with the atoms at rest and no spin. η is that tensor's asymmetry, from 0 to 1, and near 1 the sign of C_Q means little. Q is 2.85783 for ²H, −25.58 for ¹⁷O, 772 for ¹¹⁵In, 107 for ⁷¹Ga and 122 for ⁶⁷Zn, in mb (Pyykkö, Mol. Phys. 116, 1328, 2018), the last good to 8%. The cores are frozen, so their polarisation is left out. The atoms described are any H, any hydroxyl's O, the nearest metal to any H on metal and, where electrons are trapped, the nearby metal or pair of metals whose spheres gain most s electrons in r²SCAN. Beside an H, those must also match the metals that hold the electrons in our DFT code. If that leaves no O or no metal, the most changed one is added, which is that within 4 Å whose 1s level the defect moves most, up or down. In, Ga and Zn count as bonded to O within 2.65, 2.35 and 2.5 Å, and to H within 2.45, 2.2 and 2.25, and H to O within 1.3.", "film's_making": "The film is modelled by 8 cubic, periodic and stoichiometric cells of 171 atoms, with no surface and no hydrogen of their own. A learned potential cooled each from a melt, at 10 K/ps from 1,900 to 700 K, at no pressure. r²SCAN relaxed the cells to zero pressure, though a cube keeps a shear stress of about 1 GPa, and aged them: it put a vacancy (neutral, and +2) or a proton at each O, or a hydride beside each metal atom, relaxed, undid that and relaxed again, and kept any form that was over 0.04 eV lower with no O–O or metal–metal bond. A wider search can still find lower ones. A sputtered or ALD film isn't made so, and its structure may differ.", "known_errors": "Against PySCF's r²SCAN with all electrons in 11 small molecules, the gradients at In, Ga and Zn were on average 10 to 12% too small with the usual potentials, and 2 to 4% with semicore ones, which free the next s and p shells. With either they were about 4% too small at O, and 3% too large at H. In four cells of amorphous InGaZnO₄, semicore potentials raised In's by 10%, Ga's by 9% and Zn's by 4%. No value here is corrected for that. In five defects' cells with the usual potentials, a cutoff of 600 eV or four k-points moved an element's in r²SCAN by under 1% on average. No larger cell was tried, and no second code has repeated a film.", "lab_check": "Against seven measured couplings of Zn, Ga and O in crystalline oxides and hydroxides, r²SCAN's median miss was 20%, which misses our bar of 15%, LAK's 20% and HSE06's 18%. r²SCAN's were 20 to 26% too small at three Ga, 43% at the one Zn, and up to 17% too large at three O. With semicore potentials, which we tried afterwards, its median miss was 18%. We found none at In or H, or in a film.", "series": "Quadrupole couplings: oxygen vacancies in amorphous In–Ga–Zn oxide (In:Ga:Zn = 2:1:1)", "cell": {"name": "cell 1, site 106", "atoms_with_no_defect": "In36 Ga18 Zn18 O99", "side_Å": 13.07, "film's_density_g/cm³": 6.1}, "charge": "+2", "metals_about_the_vacant_site_in_the_perfect_film": "In4", "atoms_within_4_Å_of_the_defect_or_described_below,_by_their_numbers_in_this_cell,_xyz_in_Å": "the vacant site: 0.00 0.00 0.00; O 97: -0.93 1.11 1.48; In 29: 0.29 2.09 0.14; In 5: -2.11 -0.55 0.40; O 157: 1.49 1.08 -1.26; O 93: 1.87 -1.73 -0.62; In 7: 1.09 -0.74 -2.29; O 111: -1.54 -1.99 -1.09; O 151: -1.04 -2.02 1.68; In 23: 1.14 -2.14 1.54; O 102: -2.58 0.69 -1.34; O 104: -0.67 -0.23 -3.32; O 83: -0.82 3.02 -1.30; In 30: -1.34 1.67 -2.75; O 130: 2.12 2.96 0.56; Ga 39: 3.15 1.87 -0.66; O 115: 0.58 -0.98 3.60; Ga 41: 3.71 -1.16 -0.18; Zn 56: -2.15 -1.53 -2.90; Ga 46: -1.54 1.76 3.15; O 167: 3.89 0.57 0.46; Zn 65: -1.33 -1.28 3.51; O 86: 3.15 -1.81 1.65", "nuclei": [{"nucleus": "¹⁷O of atom 97", "is": "the most changed O within 4 Å", "neighbours_(and_how_many_O_each_metal_has)": "Ga at 1.89 Å (4 O), In at 2.07 Å (4 O), In at 2.30 Å (6 O)", "from_the_defect_Å": 2.07, "in_the_perfect_film": "Ga at 1.84 Å (4 O), In at 2.10 Å (5 O), In at 2.17 Å (5 O)", "moved_from_there_Å": 1.6, "in_the_perfect_film_in_r²SCAN": {"C_Q_MHz": 6.0, "η": 0.56}, "C_Q_MHz": {"r²SCAN": 6.45, "LAK": 5.99, "HSE06": 6.75}, "η": {"r²SCAN": 0.44, "LAK": 0.46, "HSE06": 0.43}}, {"nucleus": "¹¹⁵In of atom 29", "is": "the most changed metal within 4 Å", "neighbours": "O at 2.05, 2.07, 2.07 and 2.10 Å; nearest metal Ga at 2.98 Å", "from_the_defect_Å": 2.12, "in_the_perfect_film": "O at 2.06, 2.07, 2.10, 2.10 and 2.31 Å; nearest metal Ga at 3.11 Å", "moved_from_there_Å": 0.11, "in_the_perfect_film_in_r²SCAN": {"C_Q_MHz": -161, "η": 0.3}, "C_Q_MHz": {"r²SCAN": 251, "LAK": 248, "HSE06": 265}, "η": {"r²SCAN": 0.37, "LAK": 0.37, "HSE06": 0.39}}], "other_atoms_within_4_Å": {"columns": "the atom (and its neighbours), its distance from the defect in Å, C_Q in MHz in the perfect film in r²SCAN, the same here in r²SCAN, LAK and HSE06, and η here in r²SCAN", "rows": ["In 5 (6 O) 2.22 -175 237 235 250 0.85", "O 157 (In2Ga, was In3Ga) 2.23 2.78 5.34 4.95 5.58 0.28", "O 93 (In3Ga) 2.62 3.66 -2.15 -2.05 -2.23 0.76", "In 7 (5 O) 2.64 -232 -241 -239 -254 0.89", "O 111 (InGaZn) 2.74 2.20 3.01 2.80 3.15 0.77", "O 151 (In3Zn) 2.83 2.44 2.92 2.89 3.03 0.83", "In 23 (6 O) 2.87 224 -319 -315 -338 0.97", "O 102 (In3) 2.99 4.55 4.80 4.41 5.09 0.12", "O 104 (In2Zn) 3.39 -2.66 3.24 3.10 3.40 0.65", "O 83 (In2Zn) 3.39 4.77 5.63 5.18 5.90 0.41", "In 30 (5 O) 3.49 172 219 216 231 0.78", "O 130 (In2Ga) 3.69 4.89 4.84 4.53 5.05 0.10", "Ga 39 (4 O, was 6 O) 3.73 8.1 14.7 14.9 15.1 0.53", "O 115 (In3Zn) 3.78 -3.45 -3.19 -3.09 -3.30 0.38", "Ga 41 (5 O) 3.89 7.2 3.0 2.9 3.1 0.60", "Zn 56 (4 O) 3.92 17.2 20.2 20.5 20.6 0.78", "Ga 46 (4 O) 3.93 21.1 -6.3 -6.4 -6.6 0.69", "O 167 (Ga2Zn) 3.96 4.46 3.78 3.55 3.94 0.45", "Zn 65 (4 O) 3.96 -12.9 -16.1 -16.4 -16.6 0.92", "O 86 (In2Ga) 3.99 4.16 3.46 3.14 3.67 0.49"]}, "run_times": ["r²SCAN ground state, with core levels and field gradients, in VASP, 2 runs (170 to 171 atoms): 503 to 657 s each on 16 vCPUs (AMD EPYC, Intel Xeon).", "LAK ground state, with core levels and field gradients, in VASP (170 atoms): 824 s on 16 vCPUs (AMD EPYC).", "HSE06 ground state, with core levels and field gradients, in VASP (170 atoms): 2,999 s on 16 vCPUs (Intel Xeon)."]}